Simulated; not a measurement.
{"formula": "La2Zn4Al3Sn", "space_group": "P-4m2", "property": "Mössbauer parameters", "of": {"nucleus": "119Sn"}, "method": {"name": "r²SCAN", "program": "dft", "known_error": "In our tests its isomer shifts missed 27 measured ones by 0.12 mm/s on average, and its splittings were typically a quarter off, and too large for tin(II)."}, "notes": ["The parameters are for atoms at rest. Velocities are for the γ ray of 23.87 keV. The splitting has the sign of eQVzz, for the excited level's tabulated quadrupole moment Q of −132 mb (Stone, IAEA, INDC(NDS)-0833, 2021).", "The isomer shift is against CaSnO₃ or SnO₂, from the density at the nucleus by a straight line that is fitted to the measured shifts of 27 sites. How well it ranks similar crystals hasn't been tested.", "Spin–orbit coupling is left out, which can move the gradients at and beside Sn. In our tests it moved some heavy elements' by next to nothing, and Bi's in Bi₂Se₃ by over half."], "values": {"sites": {"Sn": {"isomer_shift_mm_per_s": 1.83, "quadrupole_splitting_mm_per_s": 0.96, "Vzz_1e21_V_per_m2": -11.6, "asymmetry": 0, "Vzz_axis": "along c"}}}, "structure": {"cell": {"a": 4.373, "c": 10.812}, "sites": [["La", "2g", 0, 0.5, 0.2402], ["Zn", "1a", 0, 0, 0], ["Zn", "1b", 0.5, 0.5, 0], ["Zn", "2g", 0, 0.5, 0.6469], ["Al", "1c", 0.5, 0.5, 0.5], ["Al", "2g", 0, 0.5, 0.8758], ["Sn", "1d", 0, 0, 0.5]], "relaxed_in": "r²SCAN", "starting_structure": "a calculated one from the Alexandria database"}, "ground_state": {"method": "r²SCAN", "program": "dft", "energy_above_hull_meV_per_atom": 34, "magnetic_order": "none"}, "notes_on_the_results": {"notes": ["By Löwdin's projections, Sn's valence shell holds 1.44 s and 3.20 p electrons, of which the p orbital along the axis of Vzz holds 1.20 electrons, and the two across it 1.00 each on average. These counts move charge from anions to cations, so they compare only between sites with like neighbours, and to about 0.03 electron. In our tests an imbalance of under 0.2 electron followed the gradient poorly. In a few test crystals an s electron was worth about +3.6 mm/s of shift, and a p electron −0.4."]}, "run_times": {"this_property": ["r²SCAN single point with electric field gradients, 2 runs (10 atoms): 15 s (968 k-points) and 24 s (1,960 k-points) on 16 vCPUs (AMD EPYC).", "r²SCAN single point (10 atoms, 432 k-points): 33 s on 4 vCPUs (AMD EPYC).", "Together these used 13 vCPU-minutes."]}}